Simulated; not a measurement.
{"formula": "Sc6Zn3Al", "space_group": "P2_1/m", "property": "electric field gradients and quadrupole couplings", "method": {"name": "r²SCAN", "program": "dft", "known_error": "In our tests on 74 crystals, 83 quadrupole couplings of various elements lay typically 10% from the measured ones, and within 25% four times in five, though small ones can be far off."}, "notes": ["The gradients are for atoms at rest. Vzz is the tensor's principal value of largest size. A coupling is the size of eQVzz/h, for the isotope's tabulated quadrupole moment Q (Stone, IAEA, INDC(NDS)-0833, 2021). A site's number counts its element's sites in the structure's order."], "caution": "Some of these results are doubtful; see the notes after them.", "structure": {"cell": {"a": 8.471, "b": 4.708, "c": 10.407, "beta": 106.41}, "sites": [["Sc", "2e", 0.0337, 0.25, 0.4063], ["Sc", "2e", 0.249, 0.25, 0.9993], ["Sc", "2e", 0.3723, 0.25, 0.3263], ["Sc", "2e", 0.3854, 0.25, 0.6135], ["Sc", "2e", 0.6688, 0.25, 0.1888], ["Sc", "2e", 0.8526, 0.25, 0.8228], ["Zn", "2e", 0.1197, 0.25, 0.7186], ["Zn", "2e", 0.7257, 0.25, 0.5299], ["Zn", "2e", 0.9718, 0.25, 0.1208], ["Al", "2e", 0.546, 0.25, 0.8903]], "relaxed_in": "r²SCAN", "starting_structure": "a calculated one from the Alexandria database"}, "values": {"sites": {"Sc1": {"Vzz_1e21_V_per_m2": -1.1, "asymmetry": 0.03, "isotope": "45Sc", "quadrupole_coupling_size_MHz": 5.85, "highest_NQR_line_MHz": 1.25}, "Sc2": {"Vzz_1e21_V_per_m2": -0.74, "asymmetry": 0.67, "isotope": "45Sc", "quadrupole_coupling_size_MHz": 3.95, "highest_NQR_line_MHz": 0.806}, "Sc3": {"Vzz_1e21_V_per_m2": -2.26, "asymmetry": 0.37, "isotope": "45Sc", "quadrupole_coupling_size_MHz": 12.0, "highest_NQR_line_MHz": 2.54}, "Sc4": {"Vzz_1e21_V_per_m2": -0.53, "asymmetry": 0.42, "isotope": "45Sc", "quadrupole_coupling_size_MHz": 2.82, "highest_NQR_line_MHz": 0.592}, "Sc5": {"Vzz_1e21_V_per_m2": 1.07, "asymmetry": 0.89, "isotope": "45Sc", "quadrupole_coupling_size_MHz": 5.72, "highest_NQR_line_MHz": 1.12}, "Sc6": {"Vzz_1e21_V_per_m2": -0.7, "asymmetry": 0.3, "isotope": "45Sc", "quadrupole_coupling_size_MHz": 3.7, "highest_NQR_line_MHz": 0.785}, "Zn1": {"Vzz_1e21_V_per_m2": 3.29, "asymmetry": 0.48, "isotope": "67Zn", "quadrupole_coupling_size_MHz": 9.71, "highest_NQR_line_MHz": 2.8}, "Zn2": {"Vzz_1e21_V_per_m2": -2.8, "asymmetry": 0.43, "isotope": "67Zn", "quadrupole_coupling_size_MHz": 8.26, "highest_NQR_line_MHz": 2.4}, "Zn3": {"Vzz_1e21_V_per_m2": 1.49, "asymmetry": 0.86, "isotope": "67Zn", "quadrupole_coupling_size_MHz": 4.4, "highest_NQR_line_MHz": 1.19}, "Al": {"Vzz_1e21_V_per_m2": -0.67, "asymmetry": 0.98, "isotope": "27Al", "quadrupole_coupling_size_MHz": 2.36, "highest_NQR_line_MHz": 0.626}}}, "ground_state": {"method": "r²SCAN", "program": "dft", "energy_above_hull_meV_per_atom": 54, "magnetic_order": "none"}, "notes_on_the_results": {"notes": ["By Löwdin's projections, Al's p orbital along the axis of Vzz holds 1.04 electrons, and the two across it 0.97 each on average. These counts move charge from anions to cations, so they compare only between sites with like neighbours, and to about 0.03 electron. In our tests an imbalance of under 0.2 electron followed the gradient poorly.", "At Sc1, Sc2, Sc3, Sc4, Sc5, Sc6, Zn1, Zn2 and Zn3, a coarser mesh of k-points may change the gradient by up to a quarter, or by 0.04 × 10²¹ V/m² where it is small.", "Where the asymmetry is near 1, Vzz's sign and axis say little."]}, "run_times": {"this_property": ["r²SCAN single point with electric field gradients, 2 runs (20 atoms): 53 s (240 k-points) and 93 s (480 k-points) on 16 vCPUs (Intel Xeon).", "r²SCAN single point (20 atoms, 240 k-points): 53 s on 16 vCPUs (Intel Xeon).", "Together these used 53 vCPU-minutes."]}}